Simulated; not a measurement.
{"reaction": "GaMe2(nBu) → GaHMe2 + C4H8", "what": "β-Hydride elimination from nBu in butyldimethylgallium, in the gas", "ligands": {"Me": "methyl", "nBu": "butyl"}, "about": "Each species is calculated as one uncharged molecule in vacuum, in its lowest form found, whatever its form in a real solid, liquid or vapour. Molecules are chosen to fill series, and some have never been made.", "series": ["β-Hydride elimination from nBu in MMe2(nBu), in the gas", "β-Hydride elimination from X in GaMe2X, in the gas"], "method": {"program": "The DFT code, in Gaussian basis sets, with all electrons and scalar relativity (X2C).", "structures": "Shapes, conformers and spins were searched with the learned potential OrbMol-v2. The lowest few of each spin were then relaxed in PBE0-D3(BJ), which also gave the harmonic vibrations. That used x2c-TZVPPall on C and H, and the energies' basis on other atoms.", "energies": "Single points on those structures, each with a search for lower electronic states, in x2c-TZVPPall (quadruple zeta from K on) with added diffuse functions, and with no counterpoise correction. Open shells are unrestricted, and so is a singlet where that lowers it. Each species has the spin that is lowest in ωB97M-V, which is the main method. ωB97M(2) is a double hybrid.", "CCSD(T)": "On restricted Hartree–Fock orbitals, in x2c-TZVPPall, plus MP2's change on going to x2c-QZVPPall with added diffuse functions. Hf to Hg instead have cc-pwCVTZ-PP and cc-pwCVQZ-PP, with core potentials. The valence is correlated, with any shells just under it, and the rest is frozen. It isn't extrapolated to a complete basis.", "thermal_terms": "An ideal gas at 1 bar, of rigid rotors with PBE0-D3(BJ)'s unscaled harmonic vibrations. The entropy of modes under about 100 cm⁻¹ is damped by Grimme's formula. Only one conformer counts, so entropies and free energies of floppy molecules are rough. All the methods share these terms, and the spin–orbit shift.", "charges_and_bond_orders": "Intrinsic charges and spin populations come from the DFT code's own form of intrinsic atomic orbitals, and bond orders are Wiberg–Mayer indices in similar orbitals.", "spin_orbit_coupling": "Only degenerate radicals' first-order lowering is counted, from their PBE0 orbitals, or for a free atom from the DFT code's built-in PBE atom."}, "check_against_measurements": "This kind of step is unchecked, as the check had no such case. On 16 measured enthalpies of reductive elimination (of H2, CH4, SiH4 or a halogen, mostly from groups 13 and 14), ωB97M-V is off by a mean of 11 kJ/mol (3.7%), and passes the marks that were set beforehand.", "check_of_the_search": "Of 139 random reactions that were searched again, with 2.5 times the effort and other random starts, 0 of 263 species and 2 of 32 saddles came out over 4 kJ/mol lower. The largest fall in a barrier was 41 kJ/mol (13%). The reaction enthalpies moved by a mean of 0.1 kJ/mol (0.04%). That leaves out 1 whose repeat hadn't ended.", "products_less_reactants": {"enthalpy_at_298_K_kJ_per_mol": {"ωB97M-V": 105.2, "PBE0-D3(BJ)": 115.2, "r²SCAN-D4": 107.9, "ωB97M(2)": 107.2, "CCSD(T)": 106.2}, "agreement": "The 5 values agree on its sign. They span 10 kJ/mol, or 9% of ωB97M-V's.", "its_parts_kJ_per_mol": {"ωB97M-V electronic energy": 121.6, "spin–orbit shift": 0.0, "PBE0-D3(BJ) zero-point energy": -17.8, "heating to 298 K": 1.5}, "PBE0-D3(BJ)_entropy_at_298_K_J_per_mol_K": 168, "ωB97M-V_Gibbs_energy_at_1_bar_kJ_per_mol": {"298 K": 55, "500 K": 19, "700 K": -17}, "D3(BJ)_dispersion's_part_of_PBE0's_value_kJ_per_mol": 14.7}, "barrier": {"path": "One step, in the reactant's spin, in which a hydrogen moves from the ligand's β carbon to the centre, through a four-membered ring. No other mechanism was searched, and one may be faster.", "search": "It's the lowest found in 24 tries with the learned potential OrbMol-v2, refined in PBE0-D3(BJ). Only the potential's own saddle, which lies close by, was followed downhill to both sides.", "check_against_measurements": "A check on 9 measured activation energies (of β-hydride elimination from alkyls of B, Al and Ga, and of the decay of SiH4, Si2H6 and GeH4) missed its marks, as only 5 gave a saddle in PBE0. With ωB97M-V added for such saddles, 9 of the same cases give one, and ωB97M-V is off by a mean of 10 kJ/mol (6.3%), and most on Si2H6, whose saddle lies under its products. Its changes between like molecules are 83% off, and too few are clear for a verdict.", "from_the_separate_reactants_to_the_saddle_without_tunnelling": {"enthalpy_at_298_K_kJ_per_mol": {"ωB97M-V": 137.8, "PBE0-D3(BJ)": 131.3, "r²SCAN-D4": 119.2, "ωB97M(2)": 137.3, "CCSD(T)": 135.9}, "agreement": "The 5 values agree on its sign. They span 19 kJ/mol, or 14% of ωB97M-V's.", "its_parts_kJ_per_mol": {"ωB97M-V electronic energy": 150.9, "spin–orbit shift": 0.0, "PBE0-D3(BJ) zero-point energy": -11.7, "heating to 298 K": -1.4}, "PBE0-D3(BJ)_entropy_at_298_K_J_per_mol_K": -11, "ωB97M-V_Gibbs_energy_at_1_bar_kJ_per_mol": {"298 K": 141, "500 K": 142, "700 K": 142}, "D3(BJ)_dispersion's_part_of_PBE0's_value_kJ_per_mol": 0.7}, "saddle_in_PBE0-D3(BJ)": {"imaginary_wavenumber_cm⁻¹": 680, "breaking": [{"bond": "C–H", "length_Å": 1.721, "order": 0.27}, {"bond": "Ga–C", "length_Å": 2.153, "order": 0.5}], "forming": [{"bond": "Ga–H", "length_Å": 1.668, "order": 0.56}], "moving_hydrogen's_intrinsic_charge_e": -0.12, "centre's_intrinsic_charge_e": 0.71, "atoms_Å": "Ga 0.000 0.000 0.000; C 1.530 0.490 1.128; H 1.227 0.556 2.174; H 2.320 -0.258 1.047; H 1.944 1.454 0.832; C -1.182 -1.565 -0.001; H -1.694 -1.659 0.957; H -0.615 -2.480 -0.178; H -1.935 -1.474 -0.786; C 1.212 2.320 -3.059; C 0.392 2.695 -1.841; C -0.649 1.697 -1.429; C -1.252 1.744 -0.161; H 1.874 3.138 -3.347; H 1.824 1.439 -2.861; H 0.569 2.095 -3.913; H -0.160 3.623 -2.038; H 1.038 2.911 -0.986; H 0.400 0.341 -1.583; H -1.226 1.267 -2.242; H -2.277 1.415 -0.050; H -0.889 2.469 0.557"}}, "rates": {"method": "Transition-state theory for this one path, with no tunnelling or recrossing. It's capped where the step or its reverse would outrun the collisions of hard spheres 5 Å across. It's the forward rate alone, in the high-pressure limit, so a small molecule at a reactor's pressure can be far slower, and a surface far faster. The rates aren't checked against measurements, and an error of 10 kJ/mol changes one 8-fold at 300 °C. The methods share their entropies, whose error can be tenfold too, and isn't in the spread.", "200 °C": {"log10_of_the_rate_per_s": {"ωB97M-V": -2.6, "PBE0-D3(BJ)": -1.9, "r²SCAN-D4": -0.6, "ωB97M(2)": -2.6, "CCSD(T)": -2.4}, "spread_across_methods_in_powers_of_ten": 2.1, "in_ωB97M-V": {"set_by": "the saddle", "ΔH_kJ_per_mol": 138, "log10_of_the_prefactor_of_exp(−ΔH/RT)_per_s": 12.6}}, "300 °C": {"log10_of_the_rate_per_s": {"ωB97M-V": 0.2, "PBE0-D3(BJ)": 0.8, "r²SCAN-D4": 1.9, "ωB97M(2)": 0.2, "CCSD(T)": 0.3}, "spread_across_methods_in_powers_of_ten": 1.7, "in_ωB97M-V": {"set_by": "the saddle", "ΔH_kJ_per_mol": 137, "log10_of_the_prefactor_of_exp(−ΔH/RT)_per_s": 12.7}}, "400 °C": {"log10_of_the_rate_per_s": {"ωB97M-V": 2.1, "PBE0-D3(BJ)": 2.7, "r²SCAN-D4": 3.6, "ωB97M(2)": 2.2, "CCSD(T)": 2.3}, "spread_across_methods_in_powers_of_ten": 1.4, "in_ωB97M-V": {"set_by": "the saddle", "ΔH_kJ_per_mol": 137, "log10_of_the_prefactor_of_exp(−ΔH/RT)_per_s": 12.8}}}, "species": [{"species": "GaMe2(nBu)", "name": "butyldimethylgallium", "formula": "C6H15Ga", "spin": "singlet", "starts_relaxed": {"by the learned potential": 32, "by DFT, until clearly higher": 3}, "in_PBE0-D3(BJ)": {"bonds_to_the_centre": [{"ligand": "Me", "count": 2, "distances_Å": {"Ga–C": 1.967}, "bond_order": 0.88, "relaxed_force_constant_N_per_m": 224, "ligand's_intrinsic_charge_e": -0.31}, {"ligand": "nBu", "count": 1, "distances_Å": {"Ga–C": 1.974}, "bond_order": 0.85, "relaxed_force_constant_N_per_m": 219, "ligand's_intrinsic_charge_e": -0.26}], "angles_degrees": {"C–Ga–C": [119, 122]}, "centre's_charge_e": {"intrinsic": 0.89, "Bader": 1.31}, "dipole_moment_D": 0.57, "highest_filled_level_eV": -6.92, "orbital_gap_eV": 6.63, "zero_point_energy_kJ_per_mol": 506.7, "entropy_at_298_K_J_per_mol_K": 446, "strongest_harmonic_infrared_bands_[cm⁻¹,km/mol]": [[735, 44], [774, 64], [3054, 62], [3091, 61], [3117, 51]], "atoms_Å": "Ga 0.000 0.000 0.000; C 1.596 0.059 1.148; H 1.371 -0.419 2.107; H 2.425 -0.496 0.704; H 1.925 1.078 1.353; C -0.529 -1.719 -0.799; H -0.883 -2.396 -0.016; H 0.324 -2.205 -1.277; H -1.326 -1.612 -1.535; C 0.811 1.235 -2.640; C -0.309 2.262 -2.589; C -1.499 1.847 -1.732; C -1.143 1.586 -0.270; H 1.581 1.515 -3.361; H 1.335 1.148 -1.678; H 0.437 0.248 -2.925; H -0.657 2.455 -3.608; H 0.089 3.212 -2.218; H -1.950 0.948 -2.170; H -2.262 2.630 -1.804; H -2.063 1.417 0.303; H -0.670 2.471 0.168"}}, {"species": "GaHMe2", "name": "hydridodimethylgallium", "formula": "C2H7Ga", "spin": "singlet", "starts_relaxed": {"by the learned potential": 16, "by DFT, until clearly higher": 1}, "in_PBE0-D3(BJ)": {"bonds_to_the_centre": [{"ligand": "H", "count": 1, "distances_Å": {"Ga–H": 1.565}, "bond_order": 0.92, "relaxed_force_constant_N_per_m": 216, "ligand's_intrinsic_charge_e": -0.18}, {"ligand": "Me", "count": 2, "distances_Å": {"Ga–C": 1.959}, "bond_order": 0.9, "relaxed_force_constant_N_per_m": 232, "ligand's_intrinsic_charge_e": -0.31}], "angles_degrees": {"C–Ga–C": [121], "C–Ga–H": [119, 121]}, "centre's_charge_e": {"intrinsic": 0.8, "Bader": 1.27}, "dipole_moment_D": 0.6, "highest_filled_level_eV": -7.66, "orbital_gap_eV": 6.71, "zero_point_energy_kJ_per_mol": 203.4, "entropy_at_298_K_J_per_mol_K": 322, "strongest_harmonic_infrared_bands_[cm⁻¹,km/mol]": [[562, 59], [742, 66], [774, 87], [785, 68], [1936, 252]], "atoms_Å": "Ga 0.000 0.000 0.000; H -0.728 -0.701 -1.194; C -0.980 1.199 1.199; H -0.917 0.829 2.226; H -0.518 2.190 1.194; H -2.031 1.305 0.932; C 1.911 -0.339 0.271; H 2.302 0.150 1.163; H 2.475 0.019 -0.595; H 2.100 -1.412 0.346"}}, {"species": "C4H8", "name": "1-butene", "formula": "C4H8", "smiles": "C=CCC", "spin": "singlet"}], "run_times": ["search over shapes, conformers and spins, with the learned potential OrbMol-v2, 3 runs (10 to 22 atoms): 19 to 134 s each on 4 vCPUs (AMD EPYC, Intel Xeon).", "PBE0-D3(BJ) relaxations and vibrations, in the DFT code (22 atoms): 290 s on 8 vCPUs (AMD EPYC).", "single points in four functionals, with PBE0's charges and bond orders, in the DFT code, 2 runs (22 atoms): 146 to 167 s each on 8 vCPUs (AMD EPYC, Intel Xeon).", "PBE0-D3(BJ) relaxations and vibrations, in the DFT code, 2 runs (10 to 12 atoms): 38 to 68 s each on 4 vCPUs (AMD EPYC).", "single points in four functionals, with PBE0's charges and bond orders, in the DFT code, 2 runs (10 to 12 atoms): 33 to 46 s each on 4 vCPUs (AMD EPYC).", "CCSD(T) in a triple-zeta basis, and MP2 in a quadruple-zeta one, in the DFT code, 2 runs (22 atoms): 275 to 282 s each on 32 vCPUs (AMD EPYC).", "CCSD(T) in a triple-zeta basis, and MP2 in a quadruple-zeta one, in the DFT code, 2 runs (10 to 12 atoms): 26 to 27 s each on 8 vCPUs (AMD EPYC).", "search for the saddle point, with the learned potential OrbMol-v2 (22 atoms): 308 s on 4 vCPUs (AMD EPYC).", "PBE0-D3(BJ) saddle search and vibrations, in the DFT code (22 atoms): 162 s on 8 vCPUs (AMD EPYC)."]}